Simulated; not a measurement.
{"formula": "Co4Rh5", "space_group": "I4/mmm", "property": "optical response and colour of a metal", "method": {"name": "r²SCAN", "program": "dft", "known_error": "In our tests on 21 metals, its reflectance near 633 nm missed the measured one by 4 percentage points in the median, but by 19 to 28 in copper, TiN and AuAl₂, and in an earlier test by 38 in VN."}, "notes": ["The spectrum is that of independent particles, without local fields or spin–orbit coupling. The free electrons' damping isn't calculated, but taken as 0.1 eV. The transitions between bands are smeared by 0.1 eV, and their lifetimes, which would smooth peaks and dips, are left out.", "A reflectance is a flat surface's at normal incidence, and the colour is that of its mirror reflection in daylight. They and ε are means over polarisations. The film is free-standing and has that mean ε, and the sunlight is AM1.5G. The sphere is far smaller than the wavelength, and a value for a range is a mean over photon energy.", "These are the figures of the magnetic order that is given, and can change much with that order. The plasma energy and colour can be far off if the moments are false.", "The lowest plasmon is taken as the first energy at which ε₁ rises through zero with an ε₂ under 2, or under 5 if that zero is sharp. The strongest peak of energy loss can lie far higher. Over 8 eV ε₁ often grazes zero, so the plasmon can be many eV wide, and another zero could have counted. Its energy hasn't been tested against measurement.", "The remaining notes are on the crystal's structure and ground state.", "r²SCAN puts the magnetic metals Cr, Fe and Co too low in energy beside many of their compounds, so one that has been made can seem unstable, most of all where that element is among its competing phases.", "r²SCAN can give a metal moments that are too large, or that the real one lacks, and can choose the wrong order."], "caution": "The crystal's structure or ground state is in some doubt; see the notes after the results.", "structure": {"cell": {"a": 7.869, "c": 3.723}, "sites": [["Co", "8i", 0.3408, 0, 0], ["Rh", "2a", 0, 0, 0], ["Rh", "8h", 0.3303, 0.3303, 0]], "relaxed_in": "r²SCAN", "starting_structure": "a calculated one from the Alexandria database"}, "values": {"unscreened_plasma_energy_of_free_electrons_eV": 5.73, "least_unscreened_plasma_energy_over_polarisations_eV": 5.46, "polarisation_of_plasmon_and_onset": "along c", "lowest_plasmon_eV": 9.04, "interband_onset_eV": null, "reflectance_percent": {"450 nm": 68, "550 nm": 71, "633 nm": 74, "650 nm": 74}, "permittivity_at_633_nm": {"ε1": -20, "ε2": 28}, "interband_ε2": {"0.5 eV": 169, "0.75 eV": 89, "1 eV": 60, "1.25 eV": 46, "1.5 eV": 41, "2 eV": 26, "3 eV": 15, "5 eV": 5.2}, "plasmonic_quality_−ε1/ε2_at_633_nm": 0.73, "colour_CIELAB": {"L*": 88, "a*": 1, "b*": 3, "C*": 3}, "sunlight_absorbed_by_an_opaque_piece_percent": 25, "daylight_through_a_10_nm_film_percent": 15, "width_of_hyperbolic_range_eV": 0.0, "absorption_of_a_small_sphere_in_water_um2_per_um3": {"400 to 700 nm": 10, "700 to 1350 nm": 2.4}, "mean_interband_ε2_from_800_to_2500_nm": 71}, "ground_state": {"method": "r²SCAN", "program": "dft", "energy_above_hull_meV_per_atom": 70, "magnetic_order": "ferromagnetic"}, "notes_on_the_results": {"notes": ["The free electrons' plasma energy is 5.73 eV (5.5 across c and 6.2 along c). The plasmon is given for light polarised along c, where the crystal conducts best. With the transitions between bands, the lowest plasmon lies at 9.04 eV, where that polarisation's ε₁ rises through zero and ε₂, with the free electrons' part, is 2.0.", "For light polarised along c, the ε₂ of the transitions between bands is already over 1 at 0.3 eV, the lowest energy that is looked at, so no onset is given. A clear window, in which it stays under 1 just above the plasmon, is looked for only where the plasmon lies under 5 eV.", "At 633 nm, depending on the polarisation, it reflects 73% across c and 76% along c, a contrast of 3 points.", "The absorption of a small sphere of it in water has no strong, clear peak between 0.5 and 5 eV, but rises to 94 μm² per μm³ by 5 eV. The sphere's plasmon needs ε₁ near −3.5 and a small ε₂.", "The remaining notes are on the crystal's structure and ground state.", "The ground state leaves out spin–orbit coupling, which is strong on Rh, and can change or remove the moments, and with them the order and any gap."]}, "run_times": {"this_property": ["r²SCAN single point with independent-particle optics (9 atoms, 1,029 k-points, 168 bands, k·p interpolation between the k-points, spin-polarised): 3.0 min on 16 vCPUs (Intel Xeon)."]}}